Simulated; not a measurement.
{"material": "amorphous SrTiO₃", "defect": "F in place of O", "method": "These results are calculated by density functional theory, in the hybrid HSE06 unless a key names another functional. The film is modelled by 6 periodic cells, with no surface, which were chosen from 8 for a low energy and a wide gap. First the learned potential PET-MAD-S 1.6 quenched them from the melt at about 60 K/ps, with springs to keep hot anions from pairing. r²SCAN then aged each by keeping whichever of over 100 local disturbances lowered it, and r²SCAN+rVV10 relaxed it to zero stress. Plain r²SCAN then relaxed its atoms once more. Each site is a random O atom of a cell. The film only relaxes about the defect, and isn't melted or annealed with it, so an impurity that was there during growth may be bonded otherwise. Our plane-wave PAW DFT code relaxed each charge at fixed volume and spin, first in r²SCAN (500 eV) from distorted starts and from the neighbouring charges' structures, and then in HSE06 (450 eV) from the best of those, at Γ. Spin–orbit coupling and zero-point motion are left out. Charged cells have Kumagai and Oba's correction, and vertical levels that of Gake et al., both in our own code, with the film's dielectric constants from perturbation theory in r²SCAN, at Γ in one to three of its cells.", "known_error": "In our tests, mostly on vacancies, H and main-group guests in oxides and nitrides, a site's thermodynamic level in HSE06 moved by 0.05 eV in VASP at the same structures (root mean square), by 0.2 in a cell four times as large, and by 0.2 with 60% more starts, which moved a mean of six sites by 0.1. Most hardly moved, and a few by 1 eV or more. Those starts moved HSE06's vertical levels by 0.4 eV, and formation energies in both HSE06 and r²SCAN by 0.2, apart from two sites in Si₃N₄. Where we compared them, HSE06's gaps of such cells lay from about 1.5 eV under measured ones (SiO₂ and AlN) to about 1 over (Nb₂O₅), so whether a level near an edge is in a real film's gap isn't settled.", "check_against_measurements": "In HSE06, eleven vertical levels in amorphous oxides were 0.9 eV from measured absorption, photoemission and detrapping energies (root mean square), which misses our bar of 0.6, though an absorption also has the attraction that these leave out. The error in a change was 1.2 eV, against 2.1 for predicting none. HSE06's thermodynamic levels in two silicate glasses failed against redox potentials in melts: under 80% of pairs were in order, and changes were worse than predicting none. A melt compensates each charge and these cells don't, and the errors follow the defect's charge, by about 1 eV for each unit.", "warnings": [], "definitions": "A level is the Fermi level at which two relaxed charges are equal in energy, whatever barrier lies between them. A vertical level keeps the atoms of its first charge, and has no attraction between electron and hole. Each method's edges are its own highest filled and lowest empty levels of the same cell with nothing added. They can be tail states, and they and the film's own traps can lie on the miscoordinated atoms that a fast quench leaves. U is the level at which a charge gains an electron less that at which it loses one. It is given only at sites where every carrier is on or beside the defect, so its mean needn't be the difference of the mean levels. A carrier counts as spread if under about half of it lies in a sphere of 15 atoms' volume. So small a cell can't hold a shallow, hydrogen-like state. A state with no unpaired electron is spin-restricted. Each method has its own state of each charge, which is the lowest that it found, except that one with a spread carrier has to be 0.7 eV lower to count, and one with a carrier trapped elsewhere 0.5 eV. Charges that weren't tried can be lower, as the film itself can trap further carriers. A bond is any contact within 0.45 Å of the covalent radii's sum that no third atom bridges at over 80°. Formation energies have the Fermi level at the method's own valence edge, and exchange atoms with F₂ molecules and O₂ molecules. They leave out what the glass itself gained, where undoing the defect shows a gain.", "charges_tried": ["+1", "0", "−1"], "sites": 6, "levels": [{"charges": "+1/0", "above_valence_edge_in_hse06_ev": {"mean": 3.96, "standard_deviation": 0.18, "sites": 6}, "below_conduction_edge_in_hse06_ev": {"mean": 0.85, "standard_deviation": 0.17, "sites": 6}, "above_valence_edge_by_site_in_hse06_ev": [4.06, 3.84, 3.86, 3.92, 4.29, 3.8], "above_valence_edge_in_r2scan_ev": {"mean": 3.23, "standard_deviation": 0.18, "sites": 6}, "notes_on_hse06": ["At all 6 sites the spin changes on the atoms beside the F, and hardly on the F itself."]}, {"charges": "0/−1", "above_valence_edge_in_hse06_ev": {"mean": 3.91, "standard_deviation": 0.17, "sites": 6}, "below_conduction_edge_in_hse06_ev": {"mean": 0.89, "standard_deviation": 0.17, "sites": 6}, "above_valence_edge_by_site_in_hse06_ev": [3.84, 4.23, 3.83, 3.94, 3.76, 3.87], "above_valence_edge_in_r2scan_ev": {"mean": 3.36, "standard_deviation": 0.17, "sites": 6}, "notes_on_hse06": ["At all 6 sites a carrier lies mainly on the film's atoms beyond the defect's first neighbours at charge −1, in a trap that the film has anyway or that the defect made."]}, {"charges": "+1/−1", "above_valence_edge_in_hse06_ev": {"mean": 3.94, "standard_deviation": 0.08, "sites": 6}, "below_conduction_edge_in_hse06_ev": {"mean": 0.87, "standard_deviation": 0.07, "sites": 6}, "above_valence_edge_by_site_in_hse06_ev": [3.95, 4.04, 3.85, 3.93, 4.02, 3.83], "above_valence_edge_in_r2scan_ev": {"mean": 3.3, "standard_deviation": 0.11, "sites": 6}, "notes_on_hse06": ["At all 6 sites a carrier lies mainly on the film's atoms beyond the defect's first neighbours at charge −1, in a trap that the film has anyway or that the defect made."]}], "vertical_levels": [{"from_charge": "0", "to_charge": "+1", "above_valence_edge_in_hse06_ev": {"mean": 2.5, "standard_deviation": 0.18, "sites": 6}, "below_conduction_edge_in_hse06_ev": {"mean": 2.31, "standard_deviation": 0.24, "sites": 6}, "above_valence_edge_by_site_in_hse06_ev": [2.2, 2.42, 2.6, 2.55, 2.73, 2.51]}], "states_in_hse06": [{"charge": "+1", "sites_where_it_is_the_lowest_of_the_charges_tried_somewhere_in_the_gap": 6, "sites_by_unpaired_electrons": {"0": 6}, "bonds_of_the_added_F": {"Ti": {"mean_number": 1.8, "mean_length_angstrom": 2.1}, "Sr": {"mean_number": 1.7, "mean_length_angstrom": 2.51}}, "formation_energy_in_hse06_ev": {"mean": -3.69, "standard_deviation": 0.41, "sites": 6}, "formation_energy_in_r2scan_ev": {"mean": -2.91, "standard_deviation": 0.38, "sites": 6}}, {"charge": "0", "sites_by_where_its_carriers_lie": {"on or beside the defect": 6}, "sites_where_it_is_the_lowest_of_the_charges_tried_somewhere_in_the_gap": 3, "sites_by_unpaired_electrons": {"1": 6}, "sites_by_element_with_most_spin": {"Ti": 6}, "spin_on_the_added_F_where_the_state_has_unpaired_electrons": {"mean": 0.03, "standard_deviation": 0.01, "sites": 6}, "bonds_of_the_added_F": {"Sr": {"mean_number": 2.0, "mean_length_angstrom": 2.53}, "Ti": {"mean_number": 1.8, "mean_length_angstrom": 2.14}}, "formation_energy_in_hse06_ev": {"mean": 0.27, "standard_deviation": 0.37, "sites": 6}, "formation_energy_in_r2scan_ev": {"mean": 0.32, "standard_deviation": 0.33, "sites": 6}}, {"charge": "−1", "sites_by_where_its_carriers_lie": {"some trapped elsewhere in the film": 6}, "sites_where_it_is_the_lowest_of_the_charges_tried_somewhere_in_the_gap": 6, "sites_by_unpaired_electrons": {"2": 6}, "sites_by_element_with_most_spin": {"Ti": 6}, "spin_on_the_added_F_where_the_state_has_unpaired_electrons": {"mean": 0.01, "standard_deviation": 0.01, "sites": 6}, "bonds_of_the_added_F": {"Sr": {"mean_number": 2.0, "mean_length_angstrom": 2.48}, "Ti": {"mean_number": 1.5, "mean_length_angstrom": 2.16}}, "formation_energy_in_hse06_ev": {"mean": 4.19, "standard_deviation": 0.42, "sites": 6}, "formation_energy_in_r2scan_ev": {"mean": 3.68, "standard_deviation": 0.4, "sites": 6}}], "film": {"cells": 6, "atoms_in_a_cell": {"O": 63, "Sr": 21, "Ti": 21}, "atoms_of_all_its_cells_by_number_of_bonds_in_r2scan": {"O": {"2": 2, "3": 56, "4": 251, "5": 65, "6": 4}, "Sr": {"4": 1, "5": 1, "6": 40, "7": 49, "8": 28, "9": 6, "11": 1}, "Ti": {"4": 16, "5": 76, "6": 34}}, "density_in_r2scan_rvv10_g_per_cm3": 4.22, "static_dielectric_constant_in_r2scan": 15.33, "electronic_dielectric_constant_in_r2scan": 3.77, "gap_in_hse06_ev": 4.81, "gap_in_r2scan_ev": 3.46, "cells_found_to_trap_one_hole_stably_with_nothing_added_in_hse06": "6 of 6", "level_of_that_hole_above_valence_edge_in_hse06_ev": {"mean": 0.97, "standard_deviation": 0.1, "sites": 6}, "cells_found_to_trap_one_electron_stably_with_nothing_added_in_hse06": "6 of 6", "level_of_that_electron_above_valence_edge_in_hse06_ev": {"mean": 4.03, "standard_deviation": 0.15, "sites": 6}}, "run_times": ["a batch of r²SCAN relaxations in our DFT code, 85 runs (105 atoms): 13 to 1,470 s each on 16 vCPUs (AMD EPYC, Intel Xeon).", "a batch of HSE06 relaxations in our DFT code, 36 runs (2 to 105 atoms): 12 to 1,838 s each on 16 vCPUs (AMD EPYC).", "a batch of HSE06 single points in our DFT code, 6 runs (105 atoms): 44 to 145 s each on 16 vCPUs (AMD EPYC)."]}